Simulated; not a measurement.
{"formula": "Co3Ni", "space_group": "R-3m", "property": "plasma frequency and Fermi velocity", "method": {"name": "r²SCAN", "program": "The DFT code and BoltzTraP2 26.3.1", "known_error": "In our tests on 28 metals, its plasma frequencies missed the measured ones by 13% in the median and were mostly too high, most of all in the magnets Fe and FeSn, at 1.7 and 2.6 times the measured."}, "notes": ["BoltzTraP2 interpolated the bands from 515 irreducible k-points. The sums over the Fermi surface are at 300 K, without spin–orbit coupling. The plasma frequency is Drude's, unscreened. All electrons are taken to have one mean free path λ, which isn't calculated. Correlations that make electrons heavier are left out.", "These are the figures of the magnetic order that is given, and can change much with that order.", "The remaining notes are on the crystal's structure and ground state.", "r²SCAN puts the magnetic metals Cr, Fe and Co too low in energy beside many of their compounds, so one that has been made can seem unstable, most of all where that element is among its competing phases.", "r²SCAN can give a metal moments that are too large, or that the real one lacks, and can choose the wrong order."], "caution": "The crystal's structure or ground state is in some doubt; see the notes after the results.", "values": {"plasma_frequency_eV": 7.18, "rms_fermi_velocity_1e5_m_per_s": 5.15, "resistivity_times_mean_free_path_1e-16_ohm_m2": 6.42, "lowest_plasma_frequency_eV": 6.49, "highest_plasma_frequency_eV": 7.5, "resistivity_times_mean_free_path_along_best_axis_1e-16_ohm_m2": 5.52, "resistivity_times_mean_free_path_along_worst_axis_1e-16_ohm_m2": 9.53, "spin_polarisation_of_current_percent": 51}, "structure": {"cell": {"a": 2.466, "c": 24.348}, "sites": [["Co", "3a", 0, 0, 0], ["Co", "6c", 0, 0, 0.2502], ["Ni", "3b", 0, 0, 0.5]], "relaxed_in": "r²SCAN", "starting_structure": "a calculated one from the Alexandria database"}, "ground_state": {"method": "r²SCAN", "program": "dft", "energy_above_hull_meV_per_atom": 36, "magnetic_order": "ferromagnetic"}, "notes_on_the_results": {"notes": ["The plasma frequency is 7.50 eV in the ab plane and 6.49 along c, with a root mean square of 7.18.", "The resistivity times λ is 5.52 × 10⁻¹⁶ Ω m² in the ab plane and 9.53 along c, with a harmonic mean of 6.42.", "The mean plasma frequency is 6.24 eV for the majority spin and 3.56 eV for the minority spin, which add in squares. In these sums the two spins have 0.13 and 0.66 states per eV and atom, with root-mean-square velocities of 11.1 and 2.79 × 10⁵ m/s. With one relaxation time, the current's spin polarisation is 51%, in favour of the majority spin.", "The remaining notes are on the crystal's structure and ground state.", "The crystal lies 36 meV per atom above another structure of this formula, one from the Materials Project in space group P6_3/mmc."]}, "run_times": {"this_property": ["r²SCAN single point with band energies, 3 runs (4 atoms, 5,488 k-points, spin-polarised): from 14 s (bands at 198 k-points) to 16 s (bands at 515 k-points) on 16 vCPUs (AMD EPYC), summing to 44 s.", "BoltzTraP2, band interpolation and Boltzmann transport, 2 runs (4 atoms, 12 bands): 18 s (198 irreducible k-points) and 26 s (515 irreducible k-points) on 4 vCPUs (AMD EPYC).", "Together these used 15 vCPU-minutes."]}}